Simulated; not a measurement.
{"formula": "Hg2TiV2S6", "space_group": "C2/m", "property": "band gap", "method": {"name": "HSE06, without phonons or spin–orbit coupling", "program": "dft", "known_error": "In our tests HSE06 left no gap in two magnets that are measured to have one of about 1 eV or more."}, "notes": ["The calculation keeps the crystal's symmetry, so it could miss a gap that needs orbitals or charges to order, or atoms to pair.", "The remaining notes are on the crystal's structure and ground state.", "Without a U, r²SCAN+rVV10 can turn an insulating sulfide or selenide with moments into a metal, as r²SCAN did GaV₄S₈ in our tests, though most such metals had no gap in HSE06 either.", "r²SCAN+rVV10 can give a metal moments that are too large, or that the real one lacks, and can choose the wrong order."], "caution": "Some of these results are doubtful; see the notes after them.", "values": {"band_gap_eV": 0.0}, "structure": {"cell": {"a": 5.711, "b": 9.975, "c": 9.109, "beta": 110.93}, "sites": [["Hg", "4g", 0, 0.2474, 0], ["Ti", "2c", 0, 0, 0.5], ["V", "4h", 0, 0.3404, 0.5], ["S", "4i", 0.238, 0, 0.3264], ["S", "8j", 0.2607, 0.1686, 0.6638]], "relaxed_in": "r²SCAN+rVV10", "starting_structure": "a calculated one from the Alexandria database"}, "ground_state": {"method": "r²SCAN+rVV10", "program": "dft", "energy_above_hull_meV_per_atom": 89, "band_gap_eV": 0.0, "band_gap_with_spin_orbit_eV": 0.0, "magnetic_order": "ferromagnetic", "kind_of_order_is_decided_in_this_method": false}, "notes_on_the_results": {"notes": ["Neither spin has a gap at the Fermi level in HSE06.", "HSE06's state is the lower of two that were found with the d or f orbitals filled differently, by 9 meV per atom.", "The remaining notes are on the crystal's structure and ground state.", "The crystal's relaxation moved far from the starting structure.", "The crystal's strongest bonds, judged by their lengths, formed layers before its relaxation, and now form a three-dimensional network.", "The magnetic order is undecided, since the lowest states are too close to rank with confidence."]}, "run_times": {"this_property": ["HSE06 single point with band energies, 2 runs (11 atoms, 75 k-points, bands at 14 k-points, spin-polarised): 47 to 73 s each on 16 vCPUs.", "PBEsol+U single point, 6 runs (11 atoms, 12 k-points, spin-polarised): 9 to 15 s each on 4 vCPUs (Intel Xeon), summing to 73 s.", "PBEsol+U search for the lowest filling of the orbitals (11 atoms, 12 k-points, spin-polarised, light settings): 1.7 min on 4 vCPUs (Intel Xeon).", "Together these used 44 vCPU-minutes."]}}